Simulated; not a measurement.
{"formula": "CuNiI4", "space_group": "C2", "property": "electric field gradients and quadrupole couplings", "method": {"name": "r²SCAN+U+rVV10 (U = 3 eV on Cu and 2.4 eV on Ni)", "program": "our DFT code", "known_error": "In our tests on 74 crystals, none a known magnet or with a U, 83 quadrupole couplings lay typically 10% from the measured ones, but small ones can be far off, and in four salts with nearly degenerate d orbitals Fe's Mössbauer splittings were mostly 1.6 to 3 times too large."}, "notes": ["The gradients are for atoms at rest. Vzz is the tensor's principal value of largest size. A coupling is the size of eQVzz/h, for the isotope's tabulated quadrupole moment Q (Stone, IAEA, INDC(NDS)-0833, 2021). A site's number counts its element's sites in the structure's order.", "Spin–orbit coupling is left out, which can move the gradients at and beside I. In our tests it moved some heavy elements' by next to nothing, and Bi's in Bi₂Se₃ by over half.", "The gradient at Ni is less sure than the known error says. In our repeats of gradients over 0.3 × 10²¹ V/m² that passed our other checks, our DFT code's and VASP's sizes differed by over a quarter at 17 of 48 sites of Ni and 12 of 44 of Ir, against 4% of all others.", "The gradients are those of the magnetic state, whose order, uneven filling of the orbitals or slight distortion can give a site a gradient or an asymmetry that the structure's symmetry forbids. Where it makes a site's atoms differ, the largest is given. An NQR line leaves out the hyperfine field of that order, which would split it.", "The remaining notes are on the crystal's structure and ground state.", "r²SCAN+U+rVV10 can choose the wrong magnetic order, or give one to a crystal that really has none.", "With a U, an order of the d orbitals can distort a crystal far more than it really does."], "caution": "Some of these results are doubtful; see the notes after them.", "structure": {"cell": {"a": 8.329, "b": 10.904, "c": 5.943, "beta": 133.48}, "sites": [["Cu", "2a", 0, 0, 0], ["Ni", "2b", 0, 0.264, 0.5], ["I", "4c", 0.2434, 0.8697, 0.9727], ["I", "4c", 0.2484, 0.623, 0.4931]], "relaxed_in": "r²SCAN+U+rVV10 (U = 3 eV on Cu and 2.4 eV on Ni)", "starting_structure": "a calculated one from the Alexandria database"}, "values": {"sites": {"Cu": {"Vzz_1e21_V_per_m2": -1.06, "asymmetry": 0.33, "Vzz_axis": "along b", "isotope": "63Cu", "quadrupole_coupling_size_MHz": 5.63, "highest_NQR_line_MHz": 2.87}, "Ni": {"Vzz_1e21_V_per_m2": 5.33, "asymmetry": 0.65, "isotope": "61Ni", "quadrupole_coupling_size_MHz": 20.9, "highest_NQR_line_MHz": 11.2}, "I1": {"Vzz_1e21_V_per_m2": -22.6, "asymmetry": 0.93, "isotope": "127I", "quadrupole_coupling_size_MHz": 377, "highest_NQR_line_MHz": 101}, "I2": {"Vzz_1e21_V_per_m2": 25.2, "asymmetry": 0.86, "isotope": "127I", "quadrupole_coupling_size_MHz": 419, "highest_NQR_line_MHz": 113}}}, "ground_state": {"method": "r²SCAN+U+rVV10", "program": "our DFT code", "energy_above_hull_meV_per_atom": 133, "magnetic_order": "ferromagnetic"}, "notes_on_the_results": {"notes": ["By Löwdin's projections, Cu's d orbitals hold 9.81 electrons, and dxy + dx²−y² − (dxz + dyz)/2 − dz² is −0.04, with z along the axis of Vzz. These counts move charge from anions to cations, so they compare only between sites with like neighbours, and to about 0.03 electron. A positive imbalance makes Vzz more positive, but uneven p orbitals, which aren't counted, often outweigh it.", "At Ni, I1 and I2, a coarser mesh of k-points may change the gradient by up to a quarter, or by 0.04 × 10²¹ V/m² where it is small.", "Where the asymmetry is near 1, Vzz's sign and axis say little.", "The remaining notes are on the crystal's structure and ground state.", "The crystal's relaxation began in space group I-4 with 6 atoms in the primitive cell, and didn't keep that symmetry.", "The electrons with a U may settle in several states, and this is the lowest that a search found in this cell.", "The crystal comes out as a metal with its U, which suits insulators: a U favours moments, and an order of charges or orbitals that would open a gap can be missed."]}, "run_times": {"this_property": ["Our DFT code, r²SCAN+U+rVV10 single point with electric field gradients, 2 runs (6 atoms, spin-polarised): 8.5 min (1,089 k-points) and 11 min (2,352 k-points) on 16 vCPUs (Intel Xeon).", "Our DFT code, r²SCAN+U+rVV10 single point (6 atoms, 448 k-points, spin-polarised): 2.6 min on 16 vCPUs (Intel Xeon).", "Together these used 6.0 vCPU-hours."]}}